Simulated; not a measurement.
{"formula": "TiSe", "space_group": "P6_3/mmc", "property": "magnetic ground state among collinear orders", "method": {"name": "r²SCAN", "program": "dft", "known_error": "On metals with no moment on V to Ni or in an f shell in our tests, it told rightly whether a magnet has a net moment or is an antiferromagnet in 4 of 7, gave moments to 7 of 18 that have no magnetic order, and made weak magnets' moments several times too large."}, "notes": ["The moments are spins alone, and a site's is that within a sphere whose radius is about 0.4 of its atom's shortest bond.", "A real form can lie above another if it is made at high pressure or temperature. DFT can also misrank two forms, as r²SCAN puts rutile above anatase, and hcp Co above bcc.", "Without a U, r²SCAN can turn an insulating sulfide or selenide with moments into a metal, as r²SCAN did GaV₄S₈ in our tests, though most such metals had no gap in HSE06 either."], "caution": "Some of these results are doubtful; see the notes after them.", "values": {"magnetic_order": "antiferromagnetic", "kind_of_order_is_decided_in_this_method": true, "net_moment_μB_per_formula_unit": 0.0, "site_moments_μB": {"Ti": [1.02, -1.02]}, "list_of_orders": [{"order": "the ground state's order (spins opposed in none of the Ti–Ti pairs at 3.31 Å, 2/3 at 3.55 Å and 2/3 at 4.85 Å)", "energy_meV_per_magnetic_atom": -80}, {"order": "spins opposed in all of the Ti–Ti pairs at 3.31 Å, 2/3 at 3.55 Å and 1/3 at 4.85 Å", "energy_meV_per_magnetic_atom": -47}, {"order": "parallel spins (0.8 μB on Ti)", "energy_meV_per_magnetic_atom": 0}, {"order": "spins opposed in all of the Ti–Ti pairs at 3.31 Å, none at 3.55 Å and all at 4.85 Å (0.6 μB on Ti)", "energy_meV_per_magnetic_atom": 2.4}]}, "structure": {"cell": {"a": 3.549, "c": 6.62}, "sites": [["Ti", "2a", 0, 0, 0], ["Se", "2c", "1/3", "2/3", 0.25]], "relaxed_in": "r²SCAN", "starting_structure": "a measured one from the Crystallography Open Database"}, "ground_state": {"method": "r²SCAN", "program": "dft", "energy_above_hull_meV_per_atom": 34}, "notes_on_the_results": {"notes": ["By their coarse meshes of k-points, the list's energies can be several meV off.", "Its volume ends 6% larger and its cell's c ends 6% longer than in the measured structure from which it began, which is beyond the usual error.", "The crystal lies 34 meV per atom above another structure of this formula, one built by analogy with a form of TiS, in space group P-6m2.", "Spins are parallel out to 3.31 Å, and opposed in 2/3 of the Ti–Ti pairs at 3.55 Å and in 2/3 at 4.85 Å. The spins form alternating (100) layers, 3.1 Å apart. Only some starts reach its moments, and DFT often gives such a metal moments that the real one lacks, so this one's may not be real.", "This is the lowest state found from 14 collinear starts. The list's distances and energies, per Ti, are from rougher runs with fewer k-points, on one structure close to the final one. With the two compared states relaxed and with the full k-points, this state lies 57 meV per Ti below the state without moments. The list leaves out further states, from +3.3 up.", "By our own fit to the orders' energies, the couplings compete. So a non-collinear order, which this search leaves out, may be lower.", "In its magnetic order, a distortion strains the crystal by up to 0.4%, which is averaged out in the structure that is given."]}}